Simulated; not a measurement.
{"material": "amorphous Si₂N₂O", "defect": "Te in place of Si", "method": "These results are calculated by density functional theory, in the hybrid HSE06 unless a key names another functional. The film is modelled by 6 periodic cells, with no surface, which were chosen from 32 for a low energy, a wide gap and few dangling bonds. First the learned potential PET-MAD-S 1.6 quenched 1 from the melt at about 60 K/ps, with springs to keep hot anions from pairing; learned NEP potentials quenched 5 from the melt at about 4 K/ps and a chosen density, with springs against gas molecules, and the learned PET-MAD-S 1.6 annealed those. r²SCAN then aged each by keeping whichever of over 100 local disturbances lowered it, and r²SCAN+rVV10 relaxed it to zero stress. Plain r²SCAN then relaxed its atoms once more. Each site is a random Si atom of a cell. The film only relaxes about the defect, and isn't melted or annealed with it, so an impurity that was there during growth may be bonded otherwise. Our plane-wave PAW DFT code relaxed each charge at fixed volume and spin, first in r²SCAN (500 eV) from distorted starts and from the neighbouring charges' structures, and then in HSE06 (450 eV) from the best of those, at the k-point (¼, ¼, ¼), with Γ too for the band edges. Spin–orbit coupling and zero-point motion are left out. Charged cells have Kumagai and Oba's correction, and vertical levels that of Gake et al., both in our own code, with the film's dielectric constants from perturbation theory in r²SCAN, at Γ in one to three of its cells.", "known_error": "In our tests, mostly on vacancies, H and main-group guests in oxides and nitrides, a site's thermodynamic level in HSE06 moved by 0.05 eV in VASP at the same structures (root mean square), by 0.2 in a cell four times as large, and by 0.2 with 60% more starts, which moved a mean of six sites by 0.1. Most hardly moved, and a few by 1 eV or more. Those starts moved HSE06's vertical levels by 0.4 eV, and formation energies in both HSE06 and r²SCAN by 0.2, apart from two sites in Si₃N₄. Where we compared them, HSE06's gaps of such cells lay from about 1.5 eV under measured ones (SiO₂ and AlN) to about 1 over (Nb₂O₅), so whether a level near an edge is in a real film's gap isn't settled.", "check_against_measurements": "We found no measured level of an identified defect in an amorphous nitride. In HSE06, eleven vertical levels in amorphous oxides were 0.9 eV from measured absorption, photoemission and detrapping energies (root mean square), which misses our bar of 0.6, though an absorption also has the attraction that these leave out. The error in a change was 1.2 eV, against 2.1 for predicting none. HSE06's thermodynamic levels in two silicate glasses failed against redox potentials in melts: under 80% of pairs were in order, and changes were worse than predicting none. A melt compensates each charge and these cells don't, and the errors follow the defect's charge, by about 1 eV for each unit.", "definitions": "A level is the Fermi level at which two relaxed charges are equal in energy, whatever barrier lies between them. A vertical level keeps the atoms of its first charge, and has no attraction between electron and hole. Each method's edges are its own highest filled and lowest empty levels of the same cell with nothing added. They can be tail states, and they and the film's own traps can lie on the miscoordinated atoms that a fast quench leaves. U is the level at which a charge gains an electron less that at which it loses one. It is given only at sites where every carrier is on or beside the defect, and the spin on the Te changes in both steps with no bond between anions made or broken, so its mean needn't be the difference of the mean levels. A carrier counts as spread if under about half of it lies in a sphere of 15 atoms' volume. So small a cell can't hold a shallow, hydrogen-like state. A state with no unpaired electron is spin-restricted. Each method has its own state of each charge, which is the lowest that it found, except that one with a spread carrier has to be 0.7 eV lower to count, and one with a carrier trapped elsewhere 0.5 eV. Charges that weren't tried can be lower, as the film itself can trap further carriers. A bond is any contact within 0.45 Å of the covalent radii's sum that no third atom bridges at over 80°. Formation energies have the Fermi level at the method's own valence edge, and exchange atoms with trigonal Te and Si. They leave out what the glass itself gained, where undoing the defect shows a gain. If the Te held all the change, its formal valence would be the charge plus 4.", "charges_tried": ["+2", "+1", "0", "−1"], "sites": 6, "levels": [{"charges": "+2/+1", "above_valence_edge_in_hse06_ev": {"mean": -0.13, "standard_deviation": 0.75, "sites": 6}, "below_conduction_edge_in_hse06_ev": {"mean": 4.81, "standard_deviation": 0.74, "sites": 6}, "above_valence_edge_by_site_in_hse06_ev": [-0.69, -0.11, -1.09, 0.93, -0.34, 0.52], "above_valence_edge_where_all_carriers_are_on_or_beside_the_defect_in_hse06_ev": {"mean": -0.03, "standard_deviation": 0.85, "sites": 3}, "above_valence_edge_in_r2scan_ev": {"mean": -0.72, "standard_deviation": 0.63, "sites": 6}, "notes_on_hse06": ["At 4 of the 6 sites it lies below the valence edge, so charge +2 is at best metastable.", "At 2 of the 6 sites a carrier lies mainly on the film's atoms beyond the defect's first neighbours at charge +1, in a trap that the film has anyway or that the defect made.", "At 1 of the 6 sites a carrier lies mainly on the film's atoms beyond the defect's first neighbours at charge +2 and +1, in a trap that the film has anyway or that the defect made."]}, {"charges": "+1/0", "above_valence_edge_in_hse06_ev": {"mean": 0.4, "standard_deviation": 0.33, "sites": 6}, "below_conduction_edge_in_hse06_ev": {"mean": 4.28, "standard_deviation": 0.5, "sites": 6}, "above_valence_edge_by_site_in_hse06_ev": [0.27, 0.65, 0.39, 0.06, 0.12, 0.92], "above_valence_edge_where_all_carriers_are_on_or_beside_the_defect_in_hse06_ev": {"mean": 0.15, "standard_deviation": 0.11, "sites": 3}, "above_valence_edge_in_r2scan_ev": {"mean": -0.15, "standard_deviation": 0.33, "sites": 6}, "notes_on_hse06": ["At 3 of the 6 sites a carrier lies mainly on the film's atoms beyond the defect's first neighbours at charge +1, in a trap that the film has anyway or that the defect made."]}, {"charges": "0/−1", "above_valence_edge_in_hse06_ev": {"mean": 3.11, "standard_deviation": 0.91, "sites": 6}, "below_conduction_edge_in_hse06_ev": {"mean": 1.58, "standard_deviation": 0.72, "sites": 6}, "above_valence_edge_by_site_in_hse06_ev": [3.83, 3.83, 1.49, 3.4, 2.6, 3.5], "above_valence_edge_in_r2scan_ev": {"mean": 2.4, "standard_deviation": 0.88, "sites": 6}}, {"charges": "+2/0", "above_valence_edge_in_hse06_ev": {"mean": 0.14, "standard_deviation": 0.42, "sites": 6}, "below_conduction_edge_in_hse06_ev": {"mean": 4.55, "standard_deviation": 0.5, "sites": 6}, "above_valence_edge_by_site_in_hse06_ev": [-0.21, 0.27, -0.35, 0.49, -0.11, 0.72], "above_valence_edge_where_all_carriers_are_on_or_beside_the_defect_in_hse06_ev": {"mean": 0.23, "standard_deviation": 0.39, "sites": 5}, "above_valence_edge_in_r2scan_ev": {"mean": -0.44, "standard_deviation": 0.34, "sites": 6}, "notes_on_hse06": ["At 3 of the 6 sites it lies below the valence edge, so charge +2 is at best metastable.", "At 1 of the 6 sites a carrier lies mainly on the film's atoms beyond the defect's first neighbours at charge +2, in a trap that the film has anyway or that the defect made."]}], "vertical_levels": [{"from_charge": "+2", "to_charge": "+1", "above_valence_edge_in_hse06_ev": {"mean": 1.9, "standard_deviation": 1.31, "sites": 5}, "below_conduction_edge_in_hse06_ev": {"mean": 2.88, "standard_deviation": 1.48, "sites": 5}, "above_valence_edge_by_site_in_hse06_ev": [0.27, 2.62, null, 2.38, 0.82, 3.39], "notes_on_hse06": ["At 1 of the 6 sites there is no value, as a carrier lay away from the defect, the orbital nearest the gap wasn't the defect's, the changed state wasn't found on it, or a calculation failed. The mean leaves such sites out."]}, {"from_charge": "+1", "to_charge": "+2", "above_valence_edge_in_hse06_ev": {"mean": -0.37, "sites": 1}, "below_conduction_edge_in_hse06_ev": {"mean": 5.14, "sites": 1}, "above_valence_edge_by_site_in_hse06_ev": [null, null, null, -0.37, null, null], "notes_on_hse06": ["At 5 of the 6 sites there is no value, as a carrier lay away from the defect, the orbital nearest the gap wasn't the defect's, the changed state wasn't found on it, or a calculation failed. The mean leaves such sites out.", "At 1 of the 6 sites it lies within the valence band."]}, {"from_charge": "+1", "to_charge": "0", "above_valence_edge_in_hse06_ev": {"mean": 1.65, "standard_deviation": 0.82, "sites": 3}, "below_conduction_edge_in_hse06_ev": {"mean": 3.22, "standard_deviation": 0.94, "sites": 3}, "above_valence_edge_by_site_in_hse06_ev": [1.1, null, null, 2.59, 1.27, null], "notes_on_hse06": ["At 3 of the 6 sites there is no value, as a carrier lay away from the defect, the orbital nearest the gap wasn't the defect's, the changed state wasn't found on it, or a calculation failed. The mean leaves such sites out."]}, {"from_charge": "0", "to_charge": "−1", "above_valence_edge_in_hse06_ev": {"mean": 4.34, "standard_deviation": 0.9, "sites": 6}, "below_conduction_edge_in_hse06_ev": {"mean": 0.34, "standard_deviation": 0.7, "sites": 6}, "above_valence_edge_by_site_in_hse06_ev": [5.07, 4.9, 2.8, 4.93, 3.7, 4.63], "notes_on_hse06": ["At 3 of the 6 sites it lies within the conduction band."]}, {"from_charge": "−1", "to_charge": "0", "above_valence_edge_in_hse06_ev": {"mean": 1.93, "standard_deviation": 0.89, "sites": 6}, "below_conduction_edge_in_hse06_ev": {"mean": 2.75, "standard_deviation": 0.71, "sites": 6}, "above_valence_edge_by_site_in_hse06_ev": [2.57, 2.72, 0.31, 2.08, 1.55, 2.36]}], "u_by_charge_in_hse06_ev": {"+1": {"mean": 0.19, "standard_deviation": 0.94, "sites": 3}, "0": {"mean": 3.12, "standard_deviation": 0.57, "sites": 3}}, "states_in_hse06": [{"charge": "+2", "sites_by_where_its_carriers_lie": {"on or beside the defect": 5, "some trapped elsewhere in the film": 1}, "sites_where_it_is_the_lowest_of_the_charges_tried_somewhere_in_the_gap": 2, "sites_by_unpaired_electrons": {"0": 5, "2": 1}, "sites_by_element_with_most_spin": {"N": 1}, "sites_with_a_new_bond_between_anions": {"N–N": 1}, "the_guests_spin_and_bonds_are_of": "the 5 of these sites with no carrier elsewhere", "bonds_of_the_added_Te": {"N": {"mean_number": 3.8, "mean_length_angstrom": 1.99}, "O": {"mean_number": 0.6, "mean_length_angstrom": 1.87}}, "formation_energy_in_r2scan_ev": {"mean": 6.84, "standard_deviation": 0.6, "sites": 6}}, {"charge": "+1", "sites_by_where_its_carriers_lie": {"on or beside the defect": 3, "some trapped elsewhere in the film": 3}, "sites_where_it_is_the_lowest_of_the_charges_tried_somewhere_in_the_gap": 5, "sites_by_unpaired_electrons": {"1": 6}, "sites_by_element_with_most_spin": {"N": 6}, "the_guests_spin_and_bonds_are_of": "the 3 of these sites with no carrier elsewhere", "spin_on_the_added_Te_where_the_state_has_unpaired_electrons": {"mean": 0.23, "standard_deviation": 0.02, "sites": 3}, "bonds_of_the_added_Te": {"N": {"mean_number": 3.3, "mean_length_angstrom": 2.0}, "O": {"mean_number": 0.7, "mean_length_angstrom": 1.89}}, "formation_energy_in_r2scan_ev": {"mean": 6.11, "standard_deviation": 0.42, "sites": 6}}, {"charge": "0", "sites_by_where_its_carriers_lie": {"on or beside the defect": 6}, "sites_where_it_is_the_lowest_of_the_charges_tried_somewhere_in_the_gap": 6, "sites_by_unpaired_electrons": {"0": 6}, "bonds_of_the_added_Te": {"N": {"mean_number": 2.5, "mean_length_angstrom": 2.0}, "O": {"mean_number": 0.8, "mean_length_angstrom": 1.91}, "Si": {"mean_number": 0.2, "mean_length_angstrom": 2.91}}, "formation_energy_in_r2scan_ev": {"mean": 5.96, "standard_deviation": 0.47, "sites": 6}}, {"charge": "−1", "sites_by_where_its_carriers_lie": {"on or beside the defect": 6}, "sites_where_it_is_the_lowest_of_the_charges_tried_somewhere_in_the_gap": 6, "sites_by_unpaired_electrons": {"1": 6}, "sites_by_element_with_most_spin": {"Te": 6}, "spin_on_the_added_Te_where_the_state_has_unpaired_electrons": {"mean": 0.49, "standard_deviation": 0.04, "sites": 6}, "bonds_of_the_added_Te": {"N": {"mean_number": 2.5, "mean_length_angstrom": 2.08}, "O": {"mean_number": 0.8, "mean_length_angstrom": 2.03}, "Si": {"mean_number": 0.2, "mean_length_angstrom": 2.92}}, "formation_energy_in_r2scan_ev": {"mean": 8.36, "standard_deviation": 1.03, "sites": 6}}], "film": {"cells": 6, "atoms_in_a_cell": {"N": 44, "O": 22, "Si": 44}, "atoms_of_all_its_cells_by_number_of_bonds_in_r2scan": {"N": {"2": 3, "3": 257, "4": 4}, "O": {"2": 128, "3": 4}, "Si": {"4": 259, "5": 5}}, "density_in_r2scan_rvv10_g_per_cm3": 2.84, "static_dielectric_constant_in_r2scan": 6.31, "electronic_dielectric_constant_in_r2scan": 3.33, "gap_in_hse06_ev": 4.68, "gap_in_r2scan_ev": 3.73, "cells_found_to_trap_one_hole_stably_with_nothing_added_in_hse06": "6 of 6", "level_of_that_hole_above_valence_edge_in_hse06_ev": {"mean": 0.44, "standard_deviation": 0.3, "sites": 6}, "cells_found_to_trap_one_electron_stably_with_nothing_added_in_hse06": "6 of 6", "level_of_that_electron_above_valence_edge_in_hse06_ev": {"mean": 3.75, "standard_deviation": 0.5, "sites": 6}}, "run_times": ["a batch of r²SCAN relaxations in our DFT code, 117 runs (110 atoms): 11 to 1,222 s each on 16 vCPUs (AMD EPYC).", "a batch of r²SCAN single points in our DFT code, 6 runs (110 atoms): 8 to 13 s each on 16 vCPUs (AMD EPYC).", "a batch of HSE06 relaxations in our DFT code, 39 runs (110 atoms): 58 to 737 s each on 16 vCPUs (AMD EPYC, Intel Xeon).", "a batch of HSE06 single points in our DFT code, 12 runs (110 atoms): 23 to 507 s each on 16 vCPUs (AMD EPYC)."]}